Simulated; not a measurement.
{"film": "amorphous In–Ga oxide (In:Ga = 1:1)", "defect": "an oxygen vacancy", "method": "Plane-wave PAW DFT in VASP 6.6.1, with the potentials In_d, Ga_d_GW, Zn, O and H, at 450 eV, in a periodic amorphous cell of about 72 metal atoms, made self-consistent at the one k-point (¼, ¼, ¼). Each run begins with a rough one in PBEsol, which in a charged cell gives a BRMIX warning, as it starts from neutral atoms. Every run is a single point at a structure that r²SCAN relaxed in our DFT code, in a cell that a learned potential had quenched. A defect's structure is a minimum from a search about one site. It needn't be the lowest there, nor its charge the stable one. The cell has one defect for about 100 O, and a uniform background cancels any charge. Its O are matched to the perfect film's by the least movement, which also names any vacant site, and a distance from the defect is from the nearest of that site and its H. The O K edge is the absorption of X-rays by one O's 1s electron, in the dipole approximation, as the mean of three polarisations. The cell is made self-consistent, without spin, with a whole 1s electron or half of one taken from that O and from the cell, in the meta-GGA r²SCAN or LAK. With that density held, the empty levels are found at four special k-points. A line's energy is its level, plus the cost in total energy of the whole hole in the same functional, plus one constant for each method, which puts crystalline ZnO's highest peak at 537.6 eV, the median of seven published spectra, which span 1.1 eV. Lines are Gaussians, 1 eV wide at half height, and there are no vibrations or excitations of a second electron. Everything is for 528 to 548 eV. The edge is where the cross-section first reaches 0.25 Mb, the mean energy is weighted by it, and a peak is a maximum that stands out by 3% of the highest. An initial-state shift is the depth of r²SCAN's 1s level with no hole, less the mean in the perfect cell. For that, the levels of the half of the atoms that lie furthest from the defect are aligned with the perfect cell's. The O is the hydroxyl's, or at a vacancy the one within 4 Å whose level the vacancy changes most, up or down. It's compared with the O at the same site of the perfect film. A film's spectrum would be the mean over all its O. The initial-state shifts aren't corrected for the charged defect's periodic images or background. In, Ga and Zn count as bonded to O within 2.65, 2.35 and 2.5 Å, and to H within 2.45, 2.2 and 2.25, and H to O within 1.3.", "film's_making": "The film is modelled by 8 cubic, periodic and stoichiometric cells of 180 atoms, with no surface and no hydrogen of their own. A learned potential cooled each from a melt, at 10 K/ps from 1,900 to 700 K, at no pressure. r²SCAN relaxed the cells to zero pressure, though a cube keeps a shear stress of about 1 GPa, and aged them: it put a vacancy (neutral, and +2) or a proton at each O, or a hydride beside each metal atom, relaxed, undid that and relaxed again, and kept any form that was over 0.04 eV lower with no O–O or metal–metal bond. A wider search can still find lower ones. A sputtered or ALD film isn't made so, and its structure may differ.", "known_errors": "At three sites in r²SCAN with a whole hole, a 3×3×3 mesh in place of the four k-points changed the cross-section by 1% on average, and moved the edge and peaks by at most 0.1 eV, though a faint peak can come or go. No larger cell was tried, and no second code has repeated a spectrum.", "lab_check": "Six measured peaks of crystalline β-Ga₂O₃, In₂O₃ and Mg(OH)₂ were compared with our nearest ones. On the scale that we had fixed beforehand, from the highest peaks of ZnO and MgO, r²SCAN's with a whole hole were 1.0 eV off on average, or 30% of the peaks' spacing, which misses our bar of 15%. That matched different peaks of MgO, so after seeing the spectra we set the scale here on ZnO alone. On it the miss is 0.5 eV (15%) with a whole hole in either functional, which is no fresh test. Half a hole does as well on the oxides, but gives no separate first peak in the hydroxide. The heights weren't checked, and we found no measured spectrum of a film like these or of a defect.", "series": "O K edges: oxygen vacancies in amorphous In–Ga oxide (In:Ga = 1:1)", "cell": {"name": "cell 4, site 131", "atoms_with_no_defect": "In36 Ga36 O108", "side_Å": 13.31, "film's_density_g/cm³": 6.02}, "charge": "+2", "metals_about_the_vacant_site_in_the_perfect_film": "In2Ga", "atoms_within_4_Å_of_the_defect_or_described_below,_by_their_numbers_in_this_cell,_xyz_in_Å": "the vacant site: 0.00 0.00 0.00; O 127: -0.35 1.85 -0.28; In 29: 0.75 1.13 1.57; O 100: -0.83 -0.26 2.08; In 7: -1.82 -1.41 0.49; Ga 51: 0.21 1.63 -2.02; O 114: 0.03 -1.62 -2.25; O 103: 2.54 1.07 0.55; O 109: 1.75 0.82 -2.49; O 150: -3.11 -0.23 -0.63; O 148: -1.04 0.80 -3.06; O 131: 2.78 -1.68 -0.78; O 115: -0.68 -3.08 1.65; Ga 48: 3.63 -0.16 -0.27; O 121: -0.34 2.52 2.63; In 14: 2.03 -1.32 -2.74; Ga 46: -1.59 3.33 -0.23; O 140: -1.93 -3.15 -0.73; In 31: -2.12 1.47 2.81; O 139: -2.84 2.54 0.94", "about_this_form": ["The film doesn't go back once this defect is undone, so its changes include a lasting rearrangement."], "O": "atom 114", "is": "the most changed O within 4 Å", "neighbours_(and_how_many_O_each_metal_has)": "Ga at 1.84 Å (4 O), Ga at 2.01 Å (5 O), In at 2.08 Å (6 O)", "from_the_defect_Å": 2.77, "in_the_perfect_film": "Ga at 1.84 Å (4 O), Ga at 1.85 Å (4 O), In at 2.10 Å (6 O)", "moved_from_there_Å": 0.74, "initial-state_shift_in_r²SCAN_eV": -0.66, "of_which_the_change_from_the_perfect_film_eV": -0.67, "absorption_in_the_perfect_film": {"cross-section_in_Mb_at_every_0.5_eV_from_528_eV": {"r²SCAN, whole hole": "0.00 0.00 0.00 0.00 0.00 0.00 0.01 0.04 0.11 0.25 0.43 0.61 0.76 0.85 0.85 0.82 0.87 0.92 0.95 0.94 0.95 0.98 0.91 0.72 0.54 0.49 0.50 0.49 0.47 0.40 0.33 0.33 0.35 0.36 0.38 0.39 0.38 0.39 0.40 0.37 0.34", "r²SCAN, half a hole": "0.00 0.00 0.00 0.00 0.00 0.01 0.03 0.08 0.15 0.25 0.36 0.50 0.60 0.67 0.75 0.77 0.81 0.96 1.09 1.01 1.01 1.19 1.24 1.04 0.82 0.70 0.67 0.68 0.60 0.46 0.43 0.46 0.48 0.47 0.46 0.44 0.45 0.47 0.46 0.41 0.39", "LAK, whole hole": "0.00 0.00 0.00 0.00 0.00 0.00 0.01 0.05 0.13 0.27 0.44 0.60 0.73 0.83 0.85 0.86 0.89 0.92 0.91 0.88 0.88 0.91 0.86 0.69 0.52 0.47 0.48 0.46 0.45 0.40 0.34 0.34 0.34 0.35 0.37 0.37 0.37 0.38 0.38 0.35 0.32"}, "peaks_in_eV_(and_Mb)": {"r²SCAN, whole hole": "534.7 (0.86), 538.5 (0.98), 546.8 (0.40)", "r²SCAN, half a hole": "537.0 (1.09), 538.8 (1.26), 544.0 (0.48), 546.6 (0.48)", "LAK, whole hole": "536.6 (0.92), 538.5 (0.91), 546.7 (0.39)"}, "edge_eV": {"r²SCAN, whole hole": 532.51, "r²SCAN, half a hole": 532.52, "LAK, whole hole": 532.44}, "mean_energy_eV": {"r²SCAN, whole hole": 538.97, "r²SCAN, half a hole": 539.41, "LAK, whole hole": 538.91}}, "absorption_with_the_defect": {"cross-section_in_Mb_at_every_0.5_eV_from_528_eV": {"r²SCAN, whole hole": "0.00 0.00 0.00 0.00 0.01 0.03 0.08 0.15 0.26 0.44 0.60 0.74 0.90 1.00 0.83 0.57 0.46 0.55 0.73 0.86 0.93 0.93 0.85 0.77 0.69 0.59 0.57 0.56 0.48 0.41 0.37 0.39 0.41 0.39 0.35 0.35 0.40 0.45 0.41 0.34 0.30", "r²SCAN, half a hole": "0.00 0.00 0.00 0.01 0.03 0.07 0.12 0.18 0.28 0.40 0.49 0.61 0.82 1.06 0.90 0.62 0.55 0.63 0.73 0.82 0.98 1.10 1.03 0.95 0.87 0.82 0.83 0.79 0.68 0.55 0.50 0.50 0.46 0.42 0.41 0.46 0.54 0.53 0.45 0.39 0.37", "LAK, whole hole": "0.00 0.00 0.00 0.00 0.01 0.04 0.10 0.17 0.28 0.44 0.57 0.70 0.87 0.98 0.83 0.57 0.45 0.56 0.74 0.84 0.88 0.84 0.78 0.72 0.66 0.56 0.55 0.56 0.50 0.43 0.39 0.39 0.40 0.37 0.34 0.36 0.42 0.44 0.39 0.33 0.29"}, "peaks_in_eV_(and_Mb)": {"r²SCAN, whole hole": "534.4 (1.00), 538.2 (0.94), 544.0 (0.41), 546.5 (0.45)", "r²SCAN, half a hole": "534.5 (1.06), 538.5 (1.10), 546.2 (0.55)", "LAK, whole hole": "534.4 (0.98), 538.0 (0.88), 546.4 (0.44)"}, "edge_eV": {"r²SCAN, whole hole": 531.95, "r²SCAN, half a hole": 531.87, "LAK, whole hole": 531.88}, "mean_energy_eV": {"r²SCAN, whole hole": 538.86, "r²SCAN, half a hole": 539.23, "LAK, whole hole": 538.84}}, "change_from_the_perfect_film_eV": {"edge": {"r²SCAN, whole hole": -0.56, "r²SCAN, half a hole": -0.65, "LAK, whole hole": -0.56}, "mean energy": {"r²SCAN, whole hole": -0.11, "r²SCAN, half a hole": -0.18, "LAK, whole hole": -0.06}}, "run_times": ["r²SCAN ground state, with core levels and field gradients, in VASP, 2 runs (179 to 180 atoms): 800 to 1,037 s each on 16 vCPUs (AMD EPYC).", "r²SCAN single point with a core hole, and its absorption at that density, in VASP, 2 runs (179 to 180 atoms): 2,379 to 2,967 s each on 16 vCPUs (AMD EPYC, Intel Xeon).", "r²SCAN single point with half a core hole, and its absorption at that density, in VASP, 2 runs (179 to 180 atoms): 1,659 to 2,901 s each on 16 vCPUs (AMD EPYC, Intel Xeon).", "LAK single point with a core hole, and its absorption at that density, in VASP, 2 runs (179 to 180 atoms): 2,678 to 5,075 s each on 16 vCPUs (Intel Xeon).", "LAK ground state, with core levels and field gradients, in VASP, 2 runs (179 to 180 atoms): 815 to 837 s each on 16 vCPUs (Intel Xeon)."]}